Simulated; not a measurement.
{"formula": "CoAsS", "space_group": "Pmn2_1", "property": "orbital make-up of the electronic states", "method": {"name": "r²SCAN, with Löwdin's projections of the states", "program": "our DFT code", "known_error": "In our tests on 61 crystals, our DFT code and VASP agreed within 0.05 eV on a centre and 1 point on a share nine times in ten, but another choice of orbitals often changes a share by 10 to 60% of itself, and typically moves a centre by 0.1 eV, or by 0.3 for an early metal's d and 0.7 for a metal's p."}, "notes": ["Our DFT code projects the states on free atoms' orbitals, made orthogonal by Löwdin's method, and our own script averages over energy, so counts and shares are approximate.", "A shell's centre is the mean energy of the middle 80% of its filled states, over all its element's atoms, and its marks are the means around their 10% and 90% points. Its count includes its share of the bonds, so a formally empty shell has one too.", "Energies are from the valence-band top, and states are counted down to −12 eV, or −17 for As 4s, As 4p and S 3p. A shell may have gaps between its marks, so its centre is a mean and needn't be a level. Weight in a distant band can pull a mark far out, and the centre too.", "The shares of the highest filled and the lowest empty state are means over any states that are degenerate with them. Those within 0.3 eV can differ, since a flatter band nearby can outweigh that state.", "The rest of the states lies in shells that aren't named, such as most elements' outer s, or in no orbital, as between the atoms. Most metals' empty p shells aren't projected on, so their neighbours' counts and shares take in part of that weight."], "caution": "The crystal's structure or ground state is in some doubt; see the notes after the results.", "values": {"filled_shells": {"Co 3d": {"electrons_per_atom": 7.8, "centre_eV": -2.35, "lower_mark_eV": -4.7, "upper_mark_eV": -1.4}, "As 4s": {"electrons_per_atom": 1.7, "centre_eV": -11.45, "lower_mark_eV": -14.8, "upper_mark_eV": -6.8}, "As 4p": {"electrons_per_atom": 3.3, "centre_eV": -4.21, "lower_mark_eV": -9.0, "upper_mark_eV": -1.6}, "S 3p": {"electrons_per_atom": 4.5, "centre_eV": -4.91, "lower_mark_eV": -8.0, "upper_mark_eV": -1.9}}, "shares_within_0.3_eV_of_the_valence_band_top_percent": {"S 3p": 42, "Co 3d": 28, "As 4p": 26, "the rest": 4}, "shares_within_0.3_eV_of_the_conduction_band_bottom_percent": {"Co 3d": 73, "As 4s": 8, "As 4p": 6, "S 3p": 6, "the rest": 7}, "shares_of_the_highest_filled_state_percent": {"S 3p": 48, "Co 3d": 25, "As 4p": 24, "the rest": 4}, "shares_of_the_lowest_empty_state_percent": {"Co 3d": 80, "As 4s": 8, "As 4p": 3, "S 3p": 2, "the rest": 7}}, "structure": {"cell": {"a": 3.467, "b": 4.585, "c": 5.546}, "sites": [["Co", "2a", 0, 0.2388, 0], ["As", "2a", 0, 0.4585, 0.3758], ["S", "2a", 0, 0.0512, 0.6258]], "relaxed_in": "r²SCAN", "starting_structure": "a measured one from the Crystallography Open Database"}, "ground_state": {"method": "r²SCAN", "program": "our DFT code", "energy_above_hull_meV_per_atom": 0, "magnetic_order": "none"}, "notes_on_the_results": {"notes": ["The remaining notes are on the crystal's structure and ground state.", "The crystal's relaxation began in space group P2_1 with 6 atoms in the primitive cell, and ended within 0.03 Å of the higher symmetry of space group Pmn2_1.", "In r²SCAN, a gap as narrow as this crystal's is often half the real one, or less."]}, "run_times": {"this_property": ["Our DFT code, r²SCAN single point with density of states (6 atoms, 378 k-points, 1,920-point k-mesh for the density of states): 44 s on 4 vCPUs (AMD EPYC)."]}}